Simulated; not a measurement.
{"formula": "LiTaO3", "space_group": "Pnma", "property": "doping limits", "method": {"name": "r²SCAN supercells of the charged native defects, at one k-point, corrected for their size, and set against HSE06's band edges", "program": "VASP 6.6.1, with our DFT code for the band edges and the permittivity, and pydefect 0.10.1 for the correction", "known_error": "Where two crystals' limits differed by 0.75 eV or more, the one with the lower value had reached the higher measured carrier density in 26 of 26 p-type pairs, mostly against three oxides, and 36 of 47 n-type ones, and in wide gaps the limits can be too hopeful by 0.7 eV or more."}, "notes": ["The limits are from vacancies of Li, Ta and O; interstitial Li, Ta and O; the antisites O on Li, O on Ta, Li on O, Ta on O, Ta on Li and Li on Ta. Net charges are in brackets, with any spin. With its electrons paired, each is taken at its usual charges, or, if it has none, at growing charges of both signs, up to one that is too great for it, and beyond 4 only as far as its ions' full charges lead. Unpaired electrons are tried where one of those states has a level for them. A listed state needn't be the defect's stable one anywhere in the gap, and at a high charge may include carriers that the host traps beside it. The supercell has 80 atoms, and its images lie 9.9 Å apart. There, at one mean-value k-point, away from Γ, VASP relaxed 70 defect structures with PBEsol, and then, with r²SCAN, each defect's best at each charge that it held. A relaxation stops, often at its first step in the second functional, once it is predicted to gain under 4 meV more in the first or 8 meV in the second, and that gain is counted. One that runs out of steps may have up to 50 meV left. The size correction (after Kumagai and Oba) uses a static permittivity of 19 to 76 by axis.", "A limit is the Fermi level at which the first of these native defects costs nothing, and says nothing of whether a dopant dissolves or is shallow.", "The remaining notes are on the crystal's structure and ground state.", "In a wide-gap oxide of Ti, V, Nb, Ta, Mo or W, the gap in r²SCAN is typically 0 to 15% below the measured edge of absorption, by our tests."], "structure": {"cell": {"a": 5.076, "b": 8.499, "c": 4.702}, "sites": [["Li", "4a", 0, 0, 0], ["Ta", "4c", 0.0564, 0.25, 0.4431], ["O", "4c", 0.3917, 0.25, 0.6924], ["O", "8d", 0.2022, 0.6023, 0.7068]], "relaxed_in": "r²SCAN", "starting_structure": "a calculated one from the Materials Project"}, "values": {"host_band_gap_eV": 4.24, "n_type_limit_below_conduction_band_eV": -0.25, "growth_for_these_limits": "the best for each doping"}, "ground_state": {"method": "r²SCAN", "program": "our DFT code", "energy_above_hull_meV_per_atom": 111, "magnetic_order": "none"}, "notes_on_the_results": {"notes": ["Aligned by the mean electrostatic potential, HSE06's valence-band top lies 0.76 eV below r²SCAN's, and its conduction-band bottom 0.32 eV above r²SCAN's, whose gap is 3.16 eV with the supercell's settings. These values leave out spin–orbit coupling, which hardly changes the ground state's gap. HSE06 can make a gap this wide too narrow, and both limits too hopeful. In our tests the limits were up to 0.7 eV too hopeful in main-group oxides and nitrides, and the gaps fell shortest in salts, while those of titanates and a tantalate were about right. The chemical potentials are bounded by the crystal's competing phases, calculated in our DFT code with r²SCAN at 0 K, and by O₂ at 1000 K and 1 bar, with free energies from CODATA and the NIST-JANAF tables. Any lower form of its own formula is ignored. These energies put the crystal 73 meV per atom above its competing phases of other formulas, so it is taken as level with them, which narrows the chemical potentials' range or fixes them. No growth is in equilibrium with so unstable a crystal. Its own atoms' chemical potentials are on average 0.07 eV higher than those that are used, and one element's may be many times that, which could shift a limit either way.", "p-type limit: not settled, since the whole cell rearranged around one form of interstitial Ta (5+), which might pin first. The structures that did settle put it at 1.96 eV or more, counted from the valence-band top into the gap. With the Fermi level at that value, Ta on Li (4+) costs nothing. This is with chemical potentials, counted from the elements at 0 K, of −2.53 eV for Li, −5.76 eV for Ta and −2.08 eV for O, in equilibrium with solid Li₃TaO₄ from the Materials Project, solid LiTa₃O₈ from the Materials Project and solid Li₁₅Ta₁₆O₄₈ (structure by analogy). The limit depends on how stable solid Li₁₅Ta₁₆O₄₈ really is, for which only a predicted structure was used.", "In that growth, with the Fermi level at the valence-band top, the formation energies, in the order in which the donors would pin it, are −7.85 eV for Ta on Li (4+), −3.44 eV for the O vacancy (2+), −4.80 eV for Li on O (3+), −1.59 eV for interstitial Li (+), −4.53 eV for Ta on Li (3+, spin 1/2), −6.44 eV for interstitial Ta (5+), −3.48 eV for Ta on O (5+), −0.84 eV for Li on O (2+, spin 1/2), −0.89 eV for Ta on O (4+, spin 1/2), 2.07 eV for Ta on O (3+), 2.72 eV for Li on O (+), 6.01 eV for Ta on O (2+, spin 1/2), 4.72 eV for O on Li (+) and 9.70 eV for Ta on O (+). For interstitial Ta (4+), Ta on O (7+) and Ta on O (6+) there is only a rough estimate from PBEsol, by which each would pin the Fermi level later. Ta on Li (4+) has 6 O at 1.96 to 2.00 Å, where Li had 4 O at 1.93 to 2.00 Å.", "n-type limit: −0.25 eV, counted from the conduction-band bottom into the gap, and so inside the band. Only with the Fermi level there would Li on Ta (4−) cost nothing. In a gap this wide, the error in that edge leaves it open whether n-type doping is hindered. This is with chemical potentials, counted from the elements at 0 K, of −1.47 eV for Li, −0.48 eV for Ta and −4.20 eV for O, in equilibrium with solid Li₃TaO₄ from the Materials Project, solid LiTa₃O₈ from the Materials Project and solid LiTaO₂ (structure by analogy). The limit depends on how stable solid LiTaO₂ really is, for which only a predicted structure was used.", "In that growth, with the Fermi level at the conduction-band bottom, the formation energies, in the order in which the acceptors would pin it, are 1.02 eV for Li on Ta (4−), 0.39 eV for the Li vacancy (−), 2.63 eV for the Ta vacancy (5−), 2.80 eV for O on Li (3−), 2.16 eV for interstitial O (2−), 4.67 eV for the Ta vacancy (4−, spin 1/2), 3.60 eV for Li on Ta (3−, spin 1/2), 6.93 eV for O on Ta (5−), 9.07 eV for O on Ta (4−, spin 1/2), 5.12 eV for O on Li (2−, spin 1/2), 11.11 eV for O on Ta (3−), 4.31 eV for interstitial O (−, spin 1/2), 5.74 eV for Ta on O (−), 6.38 eV for O on Li (−), 13.32 eV for O on Ta (2−, spin 1/2) and 16.24 eV for O on Ta (−). For O on Ta (7−) there is only a rough estimate from PBEsol, by which it would pin the Fermi level later. Li on Ta (4−) has 4 O at 1.94 to 2.21 Å, where Ta had 6 O at 1.91 to 2.08 Å (of which 2 O are now 2.44 to 2.55 Å away).", "O on Li (3+), O on Li (2+) and O on Ta (+) are left out, since each doesn't hold that charge here, and takes electrons from the valence band or from distant atoms. Li on O (−), Ta on O (3−) and Ta on O (2−) are left out, since each doesn't hold that charge here, and gives electrons to the conduction band or to distant atoms. Whether a defect holds a charge was tested only in PBEsol or r²SCAN, so a state that is left out might be held with the Fermi level between r²SCAN's band edge and HSE06's. The n-type limit lies beyond r²SCAN's own band edge, so such a state could pin the Fermi level sooner.", "The remaining notes are on the crystal's structure and ground state.", "The crystal lies 111 meV per atom above another structure of this formula, a measured one (COD 2101846) in space group R3c."]}, "run_times": {"this_property": ["Our DFT code, r²SCAN single point (20 atoms, 48 k-points): 11 s on 4 vCPUs (AMD EPYC).", "Our DFT code, HSE06 single point (20 atoms, 32 k-points): 26 s on 16 vCPUs (AMD EPYC).", "Our DFT code, r²SCAN single point with band energies (20 atoms, 108 k-points, bands at 4 k-points): 16 s on 4 vCPUs (Intel Xeon Platinum 8488C).", "Our DFT code, r²SCAN DFPT Γ-point phonons, permittivity and Born charges with their ground state (20 atoms, 48 k-points, 192-point k-mesh for the field's response in a reduced basis): 4.0 min on 16 vCPUs (AMD EPYC).", "pydefect, finite-size charge corrections, 100 runs: 2 to 3 s each on 4 vCPUs, summing to 3.6 min.", "Its runs, timed or not, include those on the perfect crystal, and any on an element, but not those behind its hull of competing phases."]}}